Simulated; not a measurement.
{"formula": "LaMnGa4", "space_group": "Pmma", "property": "plasma frequency and Fermi velocity", "method": {"name": "r²SCAN", "program": "The DFT code and BoltzTraP2 26.3.1", "known_error": "In our tests on 28 metals, its plasma frequencies missed the measured ones by 13% in the median and were mostly too high, most of all in the magnets Fe and FeSn, at 1.7 and 2.6 times the measured."}, "notes": ["BoltzTraP2 interpolated the bands from 415 irreducible k-points. The sums over the Fermi surface are at 300 K, without spin–orbit coupling. The plasma frequency is Drude's, unscreened. All electrons are taken to have one mean free path λ, which isn't calculated. Correlations that make electrons heavier are left out.", "These are the figures of the magnetic order that is given, and can change much with that order.", "The remaining notes are on the crystal's structure and ground state.", "r²SCAN can give a metal moments that are too large, or that the real one lacks, and can choose the wrong order."], "values": {"plasma_frequency_eV": 2.72, "rms_fermi_velocity_1e5_m_per_s": 3.98, "resistivity_times_mean_free_path_1e-16_ohm_m2": 28.2, "lowest_plasma_frequency_eV": 2.12, "highest_plasma_frequency_eV": 3.05, "resistivity_times_mean_free_path_along_best_axis_1e-16_ohm_m2": 23.6, "resistivity_times_mean_free_path_along_worst_axis_1e-16_ohm_m2": 43.0}, "structure": {"cell": {"a": 7.694, "b": 4.177, "c": 7.119}, "sites": [["La", "2e", 0.25, 0, 0.3651], ["Mn", "2e", 0.25, 0, 0.799], ["Ga", "2a", 0, 0, 0], ["Ga", "2f", 0.25, 0.5, 0.038], ["Ga", "4j", 0.0709, 0.5, 0.6836]], "relaxed_in": "r²SCAN", "starting_structure": "a calculated one from the Alexandria database"}, "ground_state": {"method": "r²SCAN", "program": "dft", "energy_above_hull_meV_per_atom": 116, "magnetic_order": "antiferromagnetic"}, "notes_on_the_results": {"notes": ["The plasma frequency is 3.05 eV along a, 2.90 along b and 2.12 along c, with a root mean square of 2.72. On their own k-mesh, these sums have 0.34 states per eV and atom at the Fermi level.", "The resistivity times λ is 23.6 × 10⁻¹⁶ Ω m² along a, 24.7 along b and 43.0 along c, with a harmonic mean of 28.2."]}, "run_times": {"this_property": ["r²SCAN single point with band energies, 5 runs (12 atoms, 400 k-points, spin-polarised): from 52 s (bands at 69 k-points) to 2.1 min (bands at 320 k-points) on 16 vCPUs (Intel Xeon), summing to 6.6 min.", "BoltzTraP2, band interpolation and Boltzmann transport, 3 runs (12 atoms): from 3 s (12 bands, 69 irreducible k-points) to 5 s (14 bands, 415 irreducible k-points) on 4 vCPUs (Intel Xeon), summing to 12 s.", "Together these used 1.8 vCPU-hours."]}}